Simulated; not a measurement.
{"formula": "EuGa4", "space_group": "I4/mmm", "property": "Bader charges", "method": {"name": "r²SCAN, with Bader's analysis of the density", "program": "our DFT code", "known_error": "In our tests on over 100 crystals, our DFT code's and VASP's mean charges of an element differed by 0.01 e in the median, and by about 0.3 e at most, in perchlorates, where our DFT code's match a calculation with all the electrons."}, "notes": ["Sites are numbered by element in the order of the structure's list, and are given only where an element's atoms differ by 0.05 e or more.", "A Bader charge is not an oxidation state: in a salt it's usually smaller, and in an alloy it also counts how the atoms share the space.", "Our own script averages the atoms' charges, and gives any maximum of the density on a bond between two like atoms of a non-metal or metalloid to those atoms.", "Electrons between the atoms, as in an electride, count as an atom's unless the density has a maximum there.", "The remaining notes are on the crystal's structure and ground state.", "r²SCAN puts Eu's filled 4f levels too high, which narrows the gap of a compound of divalent Eu or closes it, and its volume can be 5% too small.", "r²SCAN can choose the wrong magnetic order in a metal."], "caution": "The crystal's structure or ground state is in some doubt; see the notes after the results.", "structure": {"cell": {"a": 4.377, "c": 10.53}, "sites": [["Eu", "2a", 0, 0, 0], ["Ga", "4d", 0, 0.5, 0.25], ["Ga", "4e", 0, 0, 0.383]], "relaxed_in": "r²SCAN", "starting_structure": "a measured one from the Crystallography Open Database"}, "values": {"mean_charges_e": {"Eu": 1.31, "Ga": -0.33}, "charges_of_unlike_sites_e": {"Ga1": -0.24, "Ga2": -0.42}, "mean_basin_volumes_Å3": {"Eu": 20.8, "Ga": 20.0}}, "ground_state": {"method": "r²SCAN", "program": "our DFT code", "energy_above_hull_meV_per_atom": 0, "magnetic_order": "ferromagnetic", "kind_of_order_is_decided_in_this_method": false}, "notes_on_the_results": {"notes": ["The remaining notes are on the crystal's structure and ground state.", "Learned potentials relaxed some other structures of this formula and put them higher, and DFT didn't calculate them, so one may still be lower.", "The magnetic order is undecided, since the lowest states are too close to rank with confidence."]}, "run_times": {"this_property": ["Our DFT code, r²SCAN single point with Bader charges (5 atoms, 864 k-points, spin-polarised): 40 s on 4 vCPUs (AMD EPYC)."]}}